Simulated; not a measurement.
{"material": "amorphous La₅₄Ti₄₆ oxide", "nominal_atomic_percent": {"La": 19.78, "O": 63.37, "Ti": 16.85}, "how_its_cells_were_made": "The learned potential PET-MAD-S 1.6 cooled 6 melts of about 101 atoms (starting temperature 3400 to 4100 K) at 74 to 250 K/ps, with its pressure corrected to DFT's, to 45% of their starting temperature, and then to 300 K in a few ps. VASP, in r²SCAN+rVV10 without spin, then relaxed each glass's atoms and volume at 0 K. Springs kept the hot anions from pairing. So fast a quench leaves more disorder than a real glass has, and the composition may really crystallise or unmix.", "cell": "Number 4 of 6. One cell's values scatter about the glass's.", "atoms_in_the_cell": {"La": 20, "O": 64, "Ti": 17}, "structure": {"method": "A learned potential's quench, last relaxed in r²SCAN+rVV10 by our DFT code.", "cubic_cell_side_angstrom": 11.368, "positions_angstrom": {"La": [[0.08, 2.31, 10.77], [5.88, 9.51, 3.82], [8.42, 6.42, 2.04], [1.18, 5.15, 8.27], [10.83, 5.45, 4.92], [2.75, 7.31, 5.45], [7.42, 2.28, 4.25], [10.6, 8.35, 7.68], [3.34, 1.18, 2.48], [8.67, 11.14, 9.66], [3.65, 2.59, 10.25], [6.07, 1.63, 7.79], [2.4, 8.1, 10.15], [7.63, 3.82, 10.5], [9.68, 2.81, 7.37], [0.93, 8.21, 2.58], [11.19, 0.09, 4.06], [1.99, 4.78, 1.89], [5.75, 8.8, 7.63], [2.17, 2.26, 6.28]], "O": [[3.7, 5.14, 6.04], [6.03, 4.34, 3.8], [4.36, 0.65, 9.16], [1.99, 0.78, 4.46], [7.51, 7.58, 3.77], [8.04, 7.84, 7.95], [8.21, 1.99, 1.39], [8.1, 1.38, 6.33], [6.66, 4.83, 1.05], [6.12, 8.22, 1.66], [7.18, 10.89, 0.02], [0.06, 6.86, 9.7], [4.29, 11.15, 4.05], [3.65, 9.28, 8.48], [5.48, 3.92, 8.97], [10.5, 4.23, 9.24], [5.14, 2.68, 5.85], [10.84, 0.13, 0.04], [7.3, 9.12, 5.79], [7.94, 2.09, 9.05], [9.23, 6.86, 6.08], [0.96, 9.91, 8.11], [9.7, 1.84, 3.67], [9.46, 8.61, 1.39], [7.33, 11.3, 4.44], [3.05, 3.67, 8.14], [4.2, 8.71, 0.14], [9.8, 3.94, 0.39], [1.59, 9.39, 4.83], [2.02, 1.27, 0.35], [0.36, 3.87, 6.47], [1.42, 6.17, 3.78], [6.56, 8.44, 10.15], [5.7, 2.12, 2.45], [5.28, 10.95, 1.53], [0.76, 6.8, 6.66], [4.28, 9.08, 5.68], [3.59, 8.26, 3.12], [3.82, 3.46, 1.06], [9.31, 4.48, 3.18], [2.3, 10.45, 10.38], [1.17, 4.51, 10.9], [7.79, 5.63, 8.95], [3.18, 0.1, 6.77], [0.62, 8.95, 0.25], [5.92, 2.09, 11.1], [3.22, 3.33, 3.84], [10.42, 1.22, 8.99], [10.2, 7.44, 3.72], [0.02, 1.05, 6.31], [9.74, 10.55, 7.56], [5.9, 6.21, 7.05], [7.0, 10.82, 7.74], [1.61, 1.19, 8.62], [8.24, 4.4, 6.37], [9.44, 8.79, 9.89], [2.49, 6.97, 0.99], [9.01, 6.5, 11.02], [11.1, 6.42, 1.05], [3.47, 6.28, 8.69], [4.36, 5.68, 2.34], [0.26, 2.95, 2.05], [1.31, 10.67, 2.21], [9.65, 9.87, 5.08]], "Ti": [[7.71, 5.96, 7.15], [2.94, 10.96, 8.69], [8.01, 7.47, 9.71], [4.55, 4.02, 4.83], [3.02, 10.56, 5.19], [9.83, 3.02, 2.21], [5.83, 9.5, 0.41], [6.6, 1.09, 1.02], [10.83, 5.36, 10.87], [8.86, 8.16, 4.79], [4.16, 7.42, 1.69], [5.35, 4.08, 1.98], [1.1, 10.9, 0.41], [10.36, 8.07, 0.03], [8.15, 10.81, 6.08], [0.1, 0.16, 7.88], [4.46, 5.02, 7.9]]}}, "density": {"method": "The volume that VASP's r²SCAN+rVV10 gave after the learned potential's quench.", "known_error": "It was 4% from the measured density (root mean square) in 45 oxide glasses and dense films.", "g_per_cm3": 5.22}, "thermal_conductivity": {"method": "Calculated by the harmonic theory of Allen and Feldman, in r²SCAN+rVV10 without spin, by our plane-wave PAW DFT code. That relaxed the cell's atoms again at its volume, to 0.003 eV/Å, and found its force constants by perturbation theory, at 500 eV and Γ. They were interpolated to 4×4×4 wavevectors, with the long-ranged forces of the Born charges. A mode's diffusivity sums its couplings to the others by the heat flux, and we gave that sum's delta function a Gaussian's standard deviation of 1 meV, which is four spacings of the lower half of the modes. The modes have Bose–Einstein statistics, and the structure is frozen at every temperature. Anharmonicity, the long free paths of sound waves, any electrons' heat and a film's interfaces are left out.", "known_error": "It usually reads low, and it failed its check on films. For about 55 bulk oxide glasses at room temperature, it gave a median 0.8 of the measured value, and 0.65 to 1.1 for eight in ten. About a quarter of those were measured as diffusivities, which we multiplied by our own heat capacities. For 19 oxide and nitride films the median was 0.8 too, but that range was 0.5 to 1.6, and it predicted the changes between one laboratory's films no better than assuming none. In–Zn and In–Ga–Zn oxides read 0.45 to 0.75, and no oxide of Hf or Zr could be checked. Other temperatures are nearly unchecked, and the cold values can be much lower still, as Si₃N₄'s was at 100 K.", "at_300_k_w_per_m_k": 0.744, "along_x_y_and_z_at_300_k_w_per_m_k": [0.696, 0.809, 0.728], "by_temperature_w_per_m_k": {"100 K": 0.375, "150 K": 0.514, "200 K": 0.617, "250 K": 0.692, "300 K": 0.744, "400 K": 0.81, "500 K": 0.847, "600 K": 0.869}}, "dielectric_response": {"method": "Perturbation theory in r²SCAN+rVV10 by our DFT code, on a shifted 2×2×2 mesh, with the ions' part from the harmonic modes at Γ. One soft mode can dominate that part in a cell.", "known_error": "These weren't themselves checked against measurements. In 356 oxide cells both constants were a median 2% above those of a method in VASP, whose static constant erred by about 25% against measured oxides. That one was 1.6 to 1.8 times too high for five of nine films with much La or Zr, and only 0.4 to 0.6 of the four highest measured constants, those of Nb₂O₅, SrTa₂O₆, LaLuO₃ and a bismuth borate.", "electronic_dielectric_constant": 4.39, "static_dielectric_constant": 21.5, "mean_born_charges_e": {"La": 4.24, "O": -2.5, "Ti": 4.41}}, "notes_on_the_results": {"remarks": ["1 of the 6 melts showed Bragg peaks at first, and ended amorphous only when cooled again, faster."]}, "run_times": ["r²SCAN+rVV10 relaxation, perturbation theory with a field and Allen–Feldman sums in our DFT code (101 atoms): 669 s on 16 vCPUs (AMD EPYC)."]}